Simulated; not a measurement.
{"defect": "C in place of Si (an antisite)", "place": "6.4 Å into the 4H-SiC from interface 2, the C face, (000-1), of 4H-SiC under SiO₂", "stack": "SiO₂ on the polar faces of 4H-SiC (model 3)", "series": ["C on the Si site of 4H-SiC in a stack of SiO₂ on the polar faces of 4H-SiC (model 3), by its depth at interface 2, the C face, (000-1), of 4H-SiC under SiO₂"], "model": "The clean cell has 280 atoms and is 11.1 × 11.1 Å in the plane. It repeats 15 Å of 4H-SiC and 12 Å of amorphous SiO₂, with no vacuum. In the plane the 4H-SiC has r²SCAN's lattice constant (a = 3.078 Å). The film is one small, fully bonded network of about 2.2 g/cm³, which stands in for the glass. Interface 1 has 11 Si–O bonds to the film, with one C adatom on a hollow between three Si (the H3 site). Interface 2 has six C–Si and three C–O bonds to the film. The cell is one of 48 networks that were annealed by switching bonds under a model of springs, with eight H atoms on chosen sorts of site. The learned potential PET-MAD relaxed the lowest, and r²SCAN chose among eight for a low energy, a clean gap, a small field in the channel and a usual density. The cell was aged until 47 anneals and pushes with PET-MAD proposed nothing that r²SCAN put 0.01 eV lower. r²SCAN then relaxed its atoms and its period. A real interface has many local structures, and this is only one.", "method": "Plane-wave PAW DFT in our DFT code, with waves that fade out about a cutoff of 510 eV and end at 561, the one k-point (¼, ¼, ¼) and 0.01 eV of Gaussian smearing. The meta-GGA r²SCAN and the screened hybrid HSE06 each relaxed all the atoms, at a fixed lattice. The learned potential PET-MAD, which knows no charge, relaxed 50 starts near this site and proposed 12 forms. Rough neutral single points, and then the relaxed states' orbitals, suggested which charges could be stable with the Fermi level between about -0.3 and 3.4 eV on HSE06's scale below. No charge past ±4 was tried, nor past ±2 in a cell that differs from the clean one only by an O atom or an added H. r²SCAN relaxed the likeliest forms, and some that were built by rule, with the charge +2, +1, 0, −1 or −2. In each charge that it held, it also relaxed any new form among the lowest two that another learned potential found from those forms and 32 or more distortions. That search had two rounds, whose starts and forms are counted together, repeats included. The second had more and other distortions, and handed up to twice as many forms to r²SCAN. HSE06 relaxed the lowest of them and further starts, with the charge +1, 0, −1 or −2. Each charge's lowest state was then solved again, in every functional, with a free spin and a search for lower electronic states. A charge counts only if it stays at the defect. Its periodic images are removed by this study's own solution of Komsa and Pasquarello's model, with a Gaussian charge and a fitted dipole between layers of calculated permittivity, lined up at the far atoms. As a check, HSE06 relaxed each state again in a cell of twice the area, without that search. A layer's band edges are calculated apart, in the same functional on a k-mesh, and lined up by the potential at its inner atoms. They are the bulk material's, and lack a thin layer's confinement, though a monolayer's are those of the lone sheet. A crystal's have r²SCAN's shift from spin–orbit coupling, which nothing else has, and a glass's lie in the tails of its bands. No energy has vibrations or temperature.", "known_errors": "Against 10 measured levels of dangling bonds at Si and SiC under SiO₂, HSE06 was 0.58 eV off on average (28% of the gap). That failed our check, as it did no better between like cases than predicting no change. On Si its +1/0 levels were on average 0.31 eV too low (28%), and its 0/−1 levels 0.13 eV too high (12%). On SiC those of a C adatom over a second-layer C, which may not be the measured centre, were 2.01 eV too high (62%). On the hollow site, which was tried afterwards, its +1/0 level was 0.43 eV too low (13%), and its 0/−1 level 0.92 eV too high (28%). Against 46 measured levels of main-group defects in bulk crystals, placed in the middle of such stacks' channels, HSE06 gave a value for 43, and was 0.13 eV off on average (7% of the gap). That missed our marks, but beat predicting no change between like cases. Against 24 measured levels of transition metals placed likewise, HSE06 was 0.18 eV off on average (13% of the gap). That passed our check. Against 9 measured levels in insulators, which are less surely assigned, HSE06 gave a value for 7, and was 0.54 eV off on average (8% of the insulator's calculated gap), mostly too low. That missed our marks, but beat predicting no change between like cases. Against 36 measured valence offsets at insulators, HSE06 was 0.73 eV off on average (36% of their size), mostly too low. That missed our marks, but beat predicting no change between like cases. HSE06's isotropic hyperfine couplings were a median of 22% from 9 measured ones. That missed our marks, but beat predicting no change between like cases. This stack's HSE06 barrier for holes from 4H-SiC into amorphous SiO₂, at its (0001) face, is 0.30 eV (11%) under the median of 4 laboratories' measurements, which span 1.1 eV. This stack's HSE06 barrier for electrons from the valence edge of 4H-SiC into amorphous SiO₂, at its (0001) face, is 1.05 eV (18%) under one laboratory's measurement. A 4×4 k-mesh moved r²SCAN's formation energies of seven defects by up to 0.03 eV (about 1%) in a stack on Si that is 12 Å wide, and a Si vacancy's by 0.18 eV (about 5%) in one of 11 Å. The search for forms had one round unless the method says two, and it can miss a lower one, above all in a glass. After one round, a harder search put some charge over 0.1 eV lower in r²SCAN in 18 of 70 random defects, by 0.55 eV on average (19% of those formation energies) and up to 1.3. After two, a third round did so in 8 of 50 others, by 0.47 eV on average (23% of those formation energies) and up to 1.0. A state with fewer than two unpaired electrons had our DFT code's light search for lower electronic states, and its standard one lowered none of 180 such states. In 139 defects, VASP's r²SCAN levels on the same structures differed by 0.02 eV on average (0.8% of the first layer's HSE06 gap).", "notes": ["None of the other charges that were tried gave HSE06 a deep level in that range. This cell can't show a shallow level."], "conventions": "Edges, levels and orbitals count from each functional's own valence edge of 4H-SiC, where that layer comes nearest to the defect. A formation energy has the Fermi level there, and exchanges atoms with graphite and Si. A solid element has its r²SCAN structure, a dense k-mesh, and no spin unless it's Cr, Mn, Fe, Co or Ni. Atoms keep their numbers in the clean stack. The near atoms' places count from the defect's centre, with z across the layers. Each is at its periodic image nearest that, so a bond may cross the cell's edge. An IAO charge is an atom's charge in our DFT code's intrinsic atomic orbitals.", "the_site_in_the_clean_stack_in_HSE06": {"atoms": [{"atom": "Si76", "bonds_angstrom": ["C 1.885", "C 1.890", "C 1.892", "C 1.896"], "bond_angles_degrees": [108.1, 108.9, 109.6, 109.9, 109.9, 110.4], "iao_charge": 1.07}]}, "band_edges_eV": {"HSE06": {"4H-SiC": {"valence": 0.0, "conduction": 3.13}, "amorphous SiO₂": {"valence": -2.73, "conduction": 4.74}}, "HISS": {"4H-SiC": {"valence": 0.0, "conduction": 3.67}, "amorphous SiO₂": {"valence": -3.08, "conduction": 5.46}}, "TASK": {"4H-SiC": {"valence": 0.0, "conduction": 2.96}, "amorphous SiO₂": {"valence": -2.54, "conduction": 5.95}}, "r²SCAN": {"4H-SiC": {"valence": 0.0, "conduction": 2.6}, "amorphous SiO₂": {"valence": -2.3, "conduction": 4.06}}, "G₀W₀ from HSE06, in the bulk crystal, on HSE06's scale, with no like correction to the defect's levels": {"known_error": "G₀W₀'s edges aren't shown to be better than the hybrids'. It has no vertex terms or vibrations, its gap of Si is 1.41 eV, or 26% over the 1.12 measured at room temperature, and a start from r²SCAN made seven crystals' gaps 6 to 15% narrower.", "4H-SiC": {"valence": -0.68, "conduction": 3.01}}}, "lowest held charges as the Fermi level rises through the gap of 4H-SiC": {"HSE06": ["0"], "HISS": ["0"], "TASK": ["0"], "r²SCAN": ["0"]}, "U = E(q+1) + E(q−1) − 2E(q), in eV, by q": {"0": {"r²SCAN": 3.83}}, "charge_states": [{"charge": "0", "formation_energy_eV": {"HSE06": 3.97, "HISS": 4.33, "r²SCAN": 4.01}, "in_HSE06": {"net_spin_moment_mu_B": 0, "atoms": [{"atom": "C281", "bonds_angstrom": {"C91": 1.664, "C67": 1.664, "C61": 1.67, "C62": 1.681}, "bond_angles_degrees": [108.5, 109.3, 109.5, 109.6, 109.8, 110.2], "iao_charge": 0.1}], "new_bonds_angstrom": {"C61–C281": 1.67, "C62–C281": 1.68, "C67–C281": 1.66, "C91–C281": 1.66}, "largest_move_of_a_host_atom_angstrom": {"within 5 Å": 0.22, "beyond": 0.03}, "included_correction_for_periodic_images_eV": 0.0, "near_atoms_angstrom": {"C281": [0.0, 0.0, 0.0], "C91": [0.0, 0.0, 1.66], "C67": [-0.37, -1.53, -0.53], "C61": [-1.14, 1.09, -0.55], "C62": [1.52, 0.44, -0.56], "Si52": [-0.41, -1.71, -2.43], "Si116": [1.26, -1.22, 2.44], "C31": [0.0, -0.01, -3.01], "Si107": [0.43, 1.71, 2.44], "Si46": [-1.27, 1.21, -2.46], "Si106": [-1.69, -0.49, 2.46], "Si84": [-2.94, 0.71, -0.02], "Si87": [2.93, -0.74, -0.02], "Si77": [-0.82, 2.91, -0.02], "Si79": [2.09, 2.2, -0.04], "Si81": [0.85, -2.91, 0.0], "Si90": [-2.11, -2.18, 0.0]}}, "change of HSE06's formation energy in a cell of twice the area, eV": -0.01}], "to_add_to_HSE06's_formation_energies_eV": {"with Si from 4H-SiC that is in equilibrium with the element C": -0.55, "with C from 4H-SiC that is in equilibrium with the element Si": 0.55}, "HSE06's levels beyond that range, without the electronic search, eV": {"+1/0": -0.4, "0/−1": 3.82, "0/−2": 3.6}, "charges_tried_and_not_held": {"r²SCAN": {"+2": "a hole lay in the stack's own filled states, wholly or in part"}}, "agreement_of_the_functionals": {"formation_energies_of_one_sign": "1 of 1"}, "run_times": ["r²SCAN relaxation in our DFT code, 26 runs (280 atoms): 40 to 642 s each on 16 vCPUs (AMD EPYC, AMD EPYC 9755, Intel Xeon).", "search of the defect's forms with the learned potential PET-MAD, 2 runs (280 atoms): 292 to 447 s each on 16 vCPUs (AMD EPYC).", "r²SCAN single point with a search for lower states in our DFT code, 5 runs (280 atoms): 90 to 156 s each on 16 vCPUs (AMD EPYC).", "r²SCAN rough single points on the proposed forms in our DFT code, 2 runs (280 atoms): 41 to 85 s each on 16 vCPUs (AMD EPYC).", "relaxations with a learned potential, and not DFT, 8 runs (280 atoms): 6 to 12 s each on one shared H100.", "HSE06 relaxation in our DFT code, 5 runs (280 atoms): 250 to 1,024 s each on 16 vCPUs (AMD EPYC, Intel Xeon, Intel Xeon 6975P-C).", "HSE06 single point with a search for lower states in our DFT code (280 atoms): 31 s on one H200.", "HSE06 single point with a search for lower states in our DFT code (280 atoms): 1,226 s on 32 vCPUs (Intel Xeon).", "HISS single point with a search for lower states in our DFT code (280 atoms): 1,366 s on 32 vCPUs (Intel Xeon).", "HISS single point with a search for lower states in our DFT code (280 atoms): 70 s on one H200.", "TASK single point with a search for lower states in our DFT code, 2 runs (280 atoms): 89 to 105 s each on 16 vCPUs (AMD EPYC).", "HSE06 relaxation in our DFT code (560 atoms): 70 s on one H200.", "HSE06 relaxation in our DFT code (560 atoms): 35 s on one H100."]}